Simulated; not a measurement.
{"formula": "YMgPd2Ga2", "space_group": "P-3m1", "property": "electric field gradients and quadrupole couplings", "method": {"name": "r²SCAN", "program": "our DFT code", "known_error": "In our tests on 74 crystals, 83 quadrupole couplings of various elements lay typically 10% from the measured ones, and within 25% four times in five, though small ones can be far off."}, "notes": ["The gradients are for atoms at rest. Vzz is the tensor's principal value of largest size. A coupling is the size of eQVzz/h, for the isotope's tabulated quadrupole moment Q (Stone, IAEA, INDC(NDS)-0833, 2021).", "The gradient at Pd is what is left of large parts that cancel. In our repeats of gradients over 0.3 × 10²¹ V/m² that passed our other checks, our DFT code's and VASP's sizes differed by over a quarter at 3 of 36 sites of Pd and 12 of 55 of Pt."], "caution": "Some of these results are doubtful; see the notes after them.", "structure": {"cell": {"a": 4.364, "c": 6.658}, "sites": [["Y", "1a", 0, 0, 0], ["Mg", "1b", 0, 0, 0.5], ["Pd", "2d", "1/3", "2/3", 0.3005], ["Ga", "2d", "1/3", "2/3", 0.7169]], "relaxed_in": "r²SCAN", "starting_structure": "a calculated one from the Alexandria database"}, "values": {"sites": {"Y": {"Vzz_1e21_V_per_m2": -3.35, "asymmetry": 0.0}, "Mg": {"Vzz_1e21_V_per_m2": 0.25, "asymmetry": 0.0, "isotope": "25Mg", "quadrupole_coupling_size_MHz": 1.19, "highest_NQR_line_MHz": 0.356}, "Pd": {"Vzz_1e21_V_per_m2": 5.8, "asymmetry": 0.0, "isotope": "105Pd", "quadrupole_coupling_size_MHz": 92.5, "highest_NQR_line_MHz": 27.8}, "Ga": {"Vzz_1e21_V_per_m2": 8.4, "asymmetry": 0.0, "Vzz_axis": "along c (towards a neighbouring Pd)", "isotope": "69Ga", "quadrupole_coupling_size_MHz": 34.7, "highest_NQR_line_MHz": 17.4}}}, "ground_state": {"method": "r²SCAN", "program": "our DFT code", "energy_above_hull_meV_per_atom": 39, "magnetic_order": "none"}, "notes_on_the_results": {"notes": ["By Löwdin's projections, Ga's p orbital along the axis of Vzz holds 0.78 electrons, and the two across it 0.94 each on average. These counts move charge from anions to cations, so they compare only between sites with like neighbours, and to about 0.03 electron. In our tests an imbalance of under 0.2 electron followed the gradient poorly.", "At Y, Mg and Pd, a coarser mesh of k-points may change the gradient by up to a quarter, or by 0.04 × 10²¹ V/m² where it is small."]}, "run_times": {"this_property": ["Our DFT code, r²SCAN single point with electric field gradients (6 atoms, 4,500 k-points): 16 s on 16 vCPUs (AMD EPYC).", "Our DFT code, r²SCAN single point with electric field gradients (6 atoms, 2,250 k-points): 23 s on 4 vCPUs (AMD EPYC).", "Our DFT code, r²SCAN single point (6 atoms, 972 k-points): 19 s on 4 vCPUs (AMD EPYC).", "Together these used 7.1 vCPU-minutes."]}}